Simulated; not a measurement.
{"formula": "CrNi6Ag", "space_group": "P4/mmm", "property": "Bader charges", "method": {"name": "r²SCAN, with Bader's analysis of the density", "program": "our DFT code", "known_error": "In our tests on over 100 crystals, our DFT code's and VASP's mean charges of an element differed by 0.01 e in the median, and by about 0.3 e at most, in perchlorates, where our DFT code's match a calculation with all the electrons."}, "notes": ["Sites are numbered by element in the order of the structure's list, and are given only where an element's atoms differ by 0.05 e or more.", "A Bader charge is not an oxidation state: in a salt it's usually smaller, and in an alloy it also counts how the atoms share the space.", "Our own script averages the atoms' charges, and gives any maximum of the density on a bond between two like atoms of a non-metal or metalloid to those atoms.", "Electrons between the atoms, as in an electride, count as an atom's unless the density has a maximum there.", "The remaining notes are on the crystal's structure and ground state.", "r²SCAN puts the magnetic metals Cr, Fe and Co too low in energy beside many of their compounds, so one that has been made can seem unstable, most of all where that element is among its competing phases.", "r²SCAN can give a metal moments that are too large, or that the real one lacks, and can choose the wrong order."], "caution": "The crystal's structure or ground state is in some doubt; see the notes after the results.", "values": {"mean_charges_e": {"Cr": 0.87, "Ni": -0.12, "Ag": -0.17}, "charges_of_unlike_sites_e": {"Ni1": -0.24, "Ni2": 0.06, "Ni3": -0.13}, "mean_basin_volumes_Å3": {"Cr": 9.7, "Ni": 11.4, "Ag": 14.4}}, "structure": {"cell": {"a": 3.587, "c": 7.176}, "sites": [["Cr", "1a", 0, 0, 0], ["Ni", "1c", 0.5, 0.5, 0], ["Ni", "1d", 0.5, 0.5, 0.5], ["Ni", "4i", 0, 0.5, 0.2379], ["Ag", "1b", 0, 0, 0.5]], "relaxed_in": "r²SCAN", "starting_structure": "a guess, made by putting other elements into a known structure and scaling its cell"}, "ground_state": {"method": "r²SCAN", "program": "our DFT code", "energy_above_hull_meV_per_atom": 146, "magnetic_order": "ferrimagnetic"}, "notes_on_the_results": {"notes": ["The remaining notes are on the crystal's structure and ground state.", "In its magnetic order, a distortion shifts atoms by up to 0.01 Å, which is averaged out in the structure that is given."]}, "run_times": {"this_property": ["Our DFT code, r²SCAN single point with Bader charges (16 atoms, 512 k-points, spin-polarised): 56 s on 16 vCPUs (AMD EPYC)."]}}